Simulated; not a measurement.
{"formula": "TaFeRu2", "space_group": "P4/mmm", "property": "Mössbauer parameters", "of": {"nucleus": "99Ru"}, "method": {"name": "r²SCAN", "program": "dft", "known_error": "In our tests its isomer shifts missed 11 measured ones by 0.06 mm/s on average, of a range of 1.9."}, "notes": ["The parameters are for atoms at rest. Velocities are for the γ ray of 89.4 keV. The coupling is eQVzz, for the excited level's tabulated quadrupole moment Q of +231 mb (Stone, IAEA, INDC(NDS)-0833, 2021).", "The hyperfine field rests on the calculated magnetic order, leaves out its orbital and dipolar parts, which can be as large, and isn't given as a value. In our tests on two oxides, with parallel spins, it was 0.9 and 2.9 times the measured one.", "The isomer shift is against Ru metal, from the density at the nucleus by a straight line that is fitted to the measured shifts of 11 sites. Four of those are complex ions, which we calculated in salts of our own choice. We haven't compared this nucleus's calculated couplings with measured ones.", "Spin–orbit coupling is left out, which can move the gradients at and beside Ta. In our tests it moved some heavy elements' by next to nothing, and Bi's in Bi₂Se₃ by over half.", "The gradients are those of the magnetic state, whose order, uneven filling of the orbitals or slight distortion can give a site a gradient or an asymmetry that the structure's symmetry forbids.", "The remaining notes are on the crystal's structure and ground state.", "r²SCAN puts the magnetic metals Cr, Fe and Co too low in energy beside many of their compounds, so one that has been made can seem unstable, most of all where that element is among its competing phases.", "r²SCAN can give a metal moments that are too large, or that the real one lacks, and can choose the wrong order."], "caution": "The crystal's structure or ground state is in some doubt; see the notes after the results.", "structure": {"cell": {"a": 3.112, "c": 6.017}, "sites": [["Ta", "1a", 0, 0, 0], ["Fe", "1b", 0, 0, 0.5], ["Ru", "2h", 0.5, 0.5, 0.2562]], "relaxed_in": "r²SCAN", "starting_structure": "a calculated one from the Open Quantum Materials Database"}, "values": {"sites": {"Ru": {"isomer_shift_mm_per_s": -0.13, "quadrupole_coupling_mm_per_s": -0.23, "Vzz_1e21_V_per_m2": -3.01, "asymmetry": 0, "Vzz_axis": "along c (towards a neighbouring Ru)", "contact_hyperfine_field_T": null}}}, "ground_state": {"method": "r²SCAN", "program": "dft", "energy_above_hull_meV_per_atom": 26, "magnetic_order": "antiferromagnetic", "kind_of_order_is_decided_in_this_method": false}, "notes_on_the_results": {"notes": ["At Ru the calculation gives a contact hyperfine field of size 32.9 T.", "By Löwdin's projections, Ru's d orbitals hold 7.43 electrons, and dxy + dx²−y² − (dxz + dyz)/2 − dz² is 0.00, with z along the axis of Vzz. These counts move charge from anions to cations, so they compare only between sites with like neighbours, and to about 0.03 electron. A positive imbalance makes Vzz more positive, but uneven p orbitals, which aren't counted, often outweigh it.", "The remaining notes are on the crystal's structure and ground state.", "The crystal lies 26 meV per atom above another structure of this formula, one from the Materials Project in space group Fm-3m.", "The magnetic order is undecided, since the lowest states are too close to rank with confidence."]}, "run_times": {"this_property": ["r²SCAN single point with electric field gradients, 2 runs (8 atoms, spin-polarised): 31 s (1,600 k-points) and 44 s (3,380 k-points) on 16 vCPUs (Intel Xeon).", "r²SCAN single point (8 atoms, 1,800 k-points, spin-polarised): 24 s on 16 vCPUs (AMD EPYC).", "Together these used 26 vCPU-minutes."]}}